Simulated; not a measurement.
{"formula": "BaCaPd4In2", "space_group": "P-6m2", "property": "electric field gradients and quadrupole couplings", "method": {"name": "r²SCAN", "program": "our DFT code", "known_error": "In our tests on 74 crystals, 83 quadrupole couplings of various elements lay typically 10% from the measured ones, and within 25% four times in five, though small ones can be far off."}, "notes": ["The gradients are for atoms at rest. Vzz is the tensor's principal value of largest size. A coupling is the size of eQVzz/h, for the isotope's tabulated quadrupole moment Q (Stone, IAEA, INDC(NDS)-0833, 2021). A site's number counts its element's sites in the structure's order.", "Spin–orbit coupling is left out, which can move the gradients at and beside In. In our tests it moved some heavy elements' by next to nothing, and Bi's in Bi₂Se₃ by over half."], "caution": "Some of these results are doubtful; see the notes after them.", "values": {"sites": {"Ba": {"Vzz_1e21_V_per_m2": -15.2, "asymmetry": 0.0, "isotope": "137Ba", "quadrupole_coupling_size_MHz": 86.8, "highest_NQR_line_MHz": 43.4}, "Ca": {"Vzz_1e21_V_per_m2": -2.4, "asymmetry": 0.0, "isotope": "43Ca", "quadrupole_coupling_size_MHz": 2.37, "highest_NQR_line_MHz": 0.508}, "Pd1": {"Vzz_1e21_V_per_m2": 2.46, "asymmetry": 0.0, "isotope": "105Pd", "quadrupole_coupling_size_MHz": 39.3, "highest_NQR_line_MHz": 11.8}, "Pd2": {"Vzz_1e21_V_per_m2": 9.23, "asymmetry": 0.0, "isotope": "105Pd", "quadrupole_coupling_size_MHz": 147, "highest_NQR_line_MHz": 44.2}, "In": {"Vzz_1e21_V_per_m2": 19.2, "asymmetry": 0.0, "Vzz_axis": "along c", "isotope": "115In", "quadrupole_coupling_size_MHz": 358, "highest_NQR_line_MHz": 59.6}}}, "structure": {"cell": {"a": 4.616, "c": 10.115}, "sites": [["Ba", "1a", 0, 0, 0], ["Ca", "1d", "1/3", "2/3", 0.5], ["Pd", "2g", 0, 0, 0.3334], ["Pd", "2h", "1/3", "2/3", 0.2171], ["In", "2i", "2/3", "1/3", 0.2732]], "relaxed_in": "r²SCAN", "starting_structure": "a calculated one from the Open Quantum Materials Database"}, "ground_state": {"method": "r²SCAN", "program": "our DFT code", "energy_above_hull_meV_per_atom": 26, "magnetic_order": "none"}, "notes_on_the_results": {"notes": ["By Löwdin's projections, In's p orbital along the axis of Vzz holds 0.62 electrons, and the two across it 0.78 each on average. These counts move charge from anions to cations, so they compare only between sites with like neighbours, and to about 0.03 electron. In our tests an imbalance of under 0.2 electron followed the gradient poorly.", "The gradient at Pd1 and Pd2 is what is left of large parts that cancel. In our repeats of gradients over 0.3 × 10²¹ V/m² that passed our other checks, our DFT code's and VASP's sizes differed by over a quarter at 3 of 36 sites of Pd and 12 of 55 of Pt.", "At Ba, Ca, Pd1 and Pd2, a coarser mesh of k-points may change the gradient by up to a quarter, or by 0.04 × 10²¹ V/m² where it is small."]}, "run_times": {"this_property": ["Our DFT code, r²SCAN single point with electric field gradients (8 atoms, 2,592 k-points): 20 s on 16 vCPUs (AMD EPYC).", "Our DFT code, r²SCAN single point with electric field gradients (8 atoms, 1,372 k-points): 37 s on 4 vCPUs (AMD EPYC).", "Our DFT code, r²SCAN single point (8 atoms, 605 k-points): 27 s on 4 vCPUs (AMD EPYC).", "Together these used 9.6 vCPU-minutes."]}}